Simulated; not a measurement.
{"formula": "RbH2PO3", "space_group": "P2_1/c", "property": "surface energy and band edges", "of": {"face": "(1 0 0)", "termination": "H, with HO at 0.54 Å, P (out of RbPO) at 1.44 Å, half a plane of O at 1.98 Å, RbO (out of RbPO) at 2.39 Å, H at 3.71 Å and O at 4.40 Å beneath it as cut"}, "method": {"name": "r²SCAN on a slab, with HSE06 for the band edges that are marked so", "program": "dft", "known_error": "In our tests on ten faces, ionisation energies were on average 0.4 eV off in HSE06 and 0.8 in r²SCAN, and up to 1.1 and 1.7 too low (MgO), and seven faces' affinities 0.3 and 0.4 eV off on average, and up to 0.9 and 1.2; the surface energy is untested."}, "notes": ["The band edges are the crystal's own, and leave out the face's states in the gap.", "The cut isn't flat, but goes round some atoms.", "The slab is bare and stoichiometric. A learned potential (PET-OMat) chose its cut and starting positions, from which r²SCAN relaxed it, with its middle held. A reconstruction may have been missed.", "The remaining notes are on the crystal's structure and ground state.", "The gap in r²SCAN is typically 20 to 30% too narrow, by our tests."], "caution": "Some of these results are doubtful; see the notes after them.", "structure": {"cell": {"a": 7.547, "b": 8.695, "c": 12.535, "beta": 102.59}, "sites": [["Rb", "4e", 0.0531, 0.0192, 0.2305], ["Rb", "4e", 0.3992, 0.2408, 0.4875], ["H", "4e", 0.1945, 0.5906, 0.0187], ["H", "4e", 0.2676, 0.5916, 0.5487], ["H", "4e", 0.2357, 0.1505, 0.6931], ["H", "4e", 0.3704, 0.6384, 0.2444], ["P", "4e", 0.0719, 0.715, 0.0027], ["P", "4e", 0.4738, 0.5022, 0.2529], ["O", "4e", -0.0008, 0.7368, 0.1036], ["O", "4e", 0.062, 0.1891, 0.604], ["O", "4e", 0.1943, 0.6436, 0.4815], ["O", "4e", 0.3297, 0.1291, 0.7612], ["O", "4e", 0.395, 0.0052, 0.1374], ["O", "4e", 0.4497, 0.5149, 0.847]], "relaxed_in": "r²SCAN", "starting_structure": "a measured one from the Crystallography Open Database", "slab": {"atoms": 168, "thickness_A": 22.1, "surface_cell": {"a": 8.7, "b": 12.53, "gamma": 90.0}}}, "values": {"surface_energy_J_per_m2": 0.28, "ionisation_energy_eV": 5.96, "electron_affinity_eV": -1.12, "ionisation_energy_hse06_eV": 6.74, "electron_affinity_hse06_eV": -1.36, "filled_surface_states_above_valence_top_eV": 0.12, "tensile_surface_stress_averaged_over_directions_N_per_m": 0.2, "outer_atoms_move_out_from_slab_middle_A": {"H": -0.11}}, "ground_state": {"method": "r²SCAN", "program": "dft", "energy_above_hull_meV_per_atom": 4, "magnetic_order": "none"}, "notes_on_the_results": {"notes": ["The slab's lowest empty level lies 1.5 eV below the crystal's conduction band. It isn't counted as a state of the face, since it is bound by under 0.7 eV, if at all, and so probably spreads into the vacuum.", "The gap is wider than any in our tests, so the band edges may be off by more than in those.", "The cut breaks 14.7 Rb–H (3.02 to 3.35 Å) and 11.0 Rb–O (2.91 to 3.17 Å) bonds per nm², besides 3.7 Rb–O (3.19 Å) contacts and 3.7 H···O (1.55 Å) hydrogen bonds, for the two new faces together.", "Another cut of this face gives 0.24 J/m²."]}, "run_times": {"this_property": ["The learned potential PET-OMat, first guess at the structure, which DFT may not use (56 atoms): 30 s on 4 vCPUs (AMD EPYC).", "The learned potential PET-OMat, screening and relaxations of candidate slabs, 4 runs: from 8.2 min (at most 128 atoms, 1 face) to 29 min (at most 128 atoms, 9 faces) on 16 vCPUs (AMD EPYC), summing to 70 min.", "r²SCAN relaxation in a fixed cell, 12 runs (cell with vacuum): from 57 s (112 atoms, 4 k-points, 11 steps) to 3.5 min (168 atoms, 6 k-points, 6 steps) on 16 vCPUs, summing to 23 min.", "r²SCAN single point, 21 runs: from 5 s (56 atoms, 18 k-points) to 99 s (168 atoms, 6 k-points, cell with vacuum) on 16 vCPUs, summing to 15 min.", "r²SCAN single point with band energies, 7 runs: from 6 s (56 atoms, 12 k-points, bands at 1 k-point) to 4.1 min (168 atoms, 6 k-points, bands at 14 k-points, cell with vacuum) on 16 vCPUs, summing to 15 min.", "HSE06 single point with band energies (56 atoms, 12 k-points, bands at 2 k-points): 60 s on 32 vCPUs (Intel Xeon).", "HSE06 single point, 6 runs (112 atoms, 2 k-points, cell with vacuum): 60 s to 2.5 min each on 16 vCPUs, summing to 9.7 min.", "Together these used 36 vCPU-hours.", "These runs were for 6 cuts of its faces together."]}}